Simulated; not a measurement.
{"formula": "Ni6AlSb", "space_group": "P4/mmm", "property": "relaxed structure and formation energy", "method": {"name": "r²SCAN", "program": "dft", "known_error": "On magnetic metals in our tests, it missed measured formation enthalpies by 0.08 eV per atom and volumes by 2% on average. Its competing phases and elements may have used one too. Put on one zero, their energies agreed within 0.13 meV per atom in nine of ten, but about one magnetic run in fifty ended in another state."}, "notes": ["A learned potential took the relaxation's first steps, and DFT finished it. No distortion of lower symmetry was looked for, except any that an order of spins or orbitals brings, so the crystal may be unstable against one.", "The values with spin–orbit coupling rest on a further run, with no atom moved and the spins started along c. All the others leave it out.", "The hull is built from a list of measured and predicted phases of these elements, in the same method. Most of those were relaxed by a learned potential and then loosely by DFT, which in a few left the potential's cell as it was.", "In our tests the cohesive energies of 22 transition metals missed by 0.4 eV per atom on average, and a compound carries its elements' errors in proportion.", "The states at the Fermi level are averaged over about 0.1 eV.", "A label such as Ni1 counts that element's sites, in the structure's order.", "The formation energy is relative to ferromagnetic fcc Ni, fcc Al and rhombohedral Sb.", "Our list of phases has no other structure of this formula, so none was compared."], "caution": "Some of these results are doubtful; see the notes after them.", "values": {"formation_energy_eV_per_atom": -0.267, "energy_above_hull_meV_per_atom": 9, "cohesive_energy_eV_per_atom": 4.52, "band_gap_eV": 0.0, "states_at_fermi_level_per_eV_per_atom": 0.62, "unenhanced_sommerfeld_coefficient_mJ_per_K2_per_mol_of_atoms": 1.46, "density_g_per_cm3": 8.85, "volume_Å3_per_atom": 11.74, "magnetic_order": "antiferromagnetic", "kind_of_order_is_decided_in_this_method": false, "net_moment_μB_per_formula_unit": 0.0, "formation_energy_with_spin_orbit_eV_per_atom": -0.265, "band_gap_with_spin_orbit_eV": 0.0, "states_at_fermi_level_with_spin_orbit_per_eV_per_atom": 0.62, "dimensions_of_bonding": 3, "is_polar": false, "nearest_neighbours_Å": {"Ni–Al": 2.49, "Ni–Ni": 2.49, "Ni–Sb": 2.56}, "neighbours": {"Ni1": "8 Ni at 2.49 Å and 4 Al at 2.56 Å [cuboctahedron]", "Ni2": "4 Sb at 2.56 Å and 8 Ni at 2.61 Å [cuboctahedron]", "Ni3": "8 Ni (2 at 2.49, 4 at 2.56 and 2 at 2.61 Å), 2 Al at 2.49 Å and 2 Sb at 2.61 Å [cuboctahedron]", "Al": "12 Ni (8 at 2.49 and 4 at 2.56 Å) [cuboctahedron]", "Sb": "12 Ni (4 at 2.56 and 8 at 2.61 Å) [cuboctahedron]"}, "shortest_distances_of_other_pairs_Å": {"Al–Sb": 3.6, "Al–Al": 3.61, "Sb–Sb": 3.61}, "lowest_mixture_of_other_formulas": [{"formula": "Ni3Al", "space_group": "Pm-3m", "share_of_atoms": 0.5, "formation_energy_eV_per_atom": -0.424, "structure_is_from": "the Materials Project"}, {"formula": "NiSb", "space_group": "P6_3/mmc", "share_of_atoms": 0.25, "formation_energy_eV_per_atom": -0.255, "structure_is_from": "the Materials Project"}, {"formula": "Ni", "share_of_atoms": 0.25}], "energy_above_that_mixture_meV_per_atom": 9}, "structure": {"cell": {"a": 3.614, "c": 7.193}, "sites": [["Ni", "1a", 0, 0, 0], ["Ni", "1b", 0, 0, 0.5], ["Ni", "4i", 0, 0.5, 0.2389], ["Al", "1c", 0.5, 0.5, 0], ["Sb", "1d", 0.5, 0.5, 0.5]], "relaxed_in": "r²SCAN", "before_relaxation": {"source": "a calculated one, made by putting other elements into a structure from the Materials Project or the Crystallography Open Database and relaxing it with the learned potential PET-OMat", "space_group": "P4/mmm", "cell": {"a": 3.651, "c": 7.224}, "sites": [["Ni", "1a", 0, 0, 0], ["Ni", "1b", 0, 0, 0.5], ["Ni", "4i", 0, 0.5, 0.2388], ["Al", "1c", 0.5, 0.5, 0], ["Sb", "1d", 0.5, 0.5, 0.5]]}}, "notes_on_the_results": {"notes": ["The relaxed crystal is itself among the listed phases, one from OQMD.", "The magnetic order is undecided, since the lowest states are too close to rank with confidence. DFT often gives a metal weak moments that the real one lacks, so this one's may not be real."]}, "run_times": {"relaxation_and_ground_state": ["The learned potential PET-OMat, first guess at the structure, which DFT may not use (8 atoms): 8 s on 4 vCPUs (AMD EPYC).", "r²SCAN single point, 8 runs: from 10 s (8 atoms, 100 k-points, spin-polarised) to 54 s (16 atoms, 256 k-points, spin-polarised, light settings) on 4 vCPUs (AMD EPYC), summing to 3.5 min.", "r²SCAN single point, 3 runs (16 atoms, spin-polarised): from 16 s to 33 s (both of those: 256 k-points, light settings) on 16 vCPUs (AMD EPYC), summing to 69 s.", "r²SCAN relaxation, 2 runs (spin-polarised, 5 steps): 12 s (8 atoms, 384 k-points) and 34 s (16 atoms, 484 k-points) on 16 vCPUs (AMD EPYC).", "r²SCAN single point with band energies (16 atoms, 484 k-points, bands at 141 k-points, spin-polarised): 37 s on 16 vCPUs (AMD EPYC).", "r²SCAN single point with density of states (16 atoms, 98 k-points, 784-point k-mesh for the density of states, spin-polarised): 28 s on 16 vCPUs (Intel Xeon).", "r²SCAN+SOC single point with density of states (16 atoms, 98 k-points, 784-point k-mesh for the density of states): 4.6 min on 16 vCPUs (AMD EPYC).", "Together these used 2.3 vCPU-hours."]}}